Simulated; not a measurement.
{"formula": "Tl4US4", "space_group": "C2/m", "property": "band gap", "method": {"name": "HSE06, without phonons or spin–orbit coupling", "program": "dft", "known_error": "We have no test on such magnets, and in our tests on four magnetic dioxides of actinides HSE06 missed the measured gap by 0.3 eV on average."}, "notes": ["The least direct gap is taken within one spin.", "Spin–orbit coupling, which is left out, may narrow this gap.", "In our tests on 202 insulators with thallium, it took 0.15 eV off the gap in the median, and up to 1.0.", "HSE06 with spin–orbit coupling isn't set up here for magnets.", "Coordinates of k are in the reciprocal axes of the conventional cell.", "The remaining notes are on the crystal's structure and ground state.", "A partly filled 5f shell has several states in r²SCAN, and a calculation can end in one that is up to 0.1 eV per atom above the lowest, with another gap and another ranking of the magnetic orders.", "The ground state's moments on uranium are the spins alone, without the orbital moments that spin–orbit coupling brings. The real moments on uranium, and their order, may be quite different, or they may vanish.", "r²SCAN puts the filled 5f levels of uranium too high and the empty ones too low, so the real gap may be much wider than r²SCAN's.", "r²SCAN+rVV10 can choose the wrong magnetic order, or give one to a crystal that really has none."], "caution": "The crystal's structure or ground state is in some doubt; see the notes after the results.", "values": {"band_gap_eV": 1.98, "gap_type": "indirect", "valence_top_at": "zone-boundary point k = (0, 0, 0.5)", "conduction_bottom_at": "zone-boundary point k = (0.5, 0.5, 0)", "least_direct_gap_eV": 2.19, "least_direct_gap_at": "zone-boundary point k = (0.5, 0.5, −0.5)", "band_gap_with_spin_orbit_eV": null}, "structure": {"cell": {"a": 13.779, "b": 4.112, "c": 10.352, "beta": 121.51}, "sites": [["Tl", "4i", 0.1893, 0, 0.7644], ["Tl", "4i", 0.418, 0, 0.6008], ["U", "2a", 0, 0, 0], ["S", "4i", 0.1698, 0, 0.2898], ["S", "4i", 0.3958, 0, 0.0577]], "relaxed_in": "r²SCAN+rVV10", "starting_structure": "a calculated one from the Alexandria database"}, "ground_state": {"method": "r²SCAN+rVV10", "program": "dft", "energy_above_hull_meV_per_atom": 0, "band_gap_eV": 0.56, "magnetic_order": "ferromagnetic", "kind_of_order_is_decided_in_this_method": false}, "notes_on_the_results": {"notes": ["Both edges belong to the majority spin.", "The remaining notes are on the crystal's structure and ground state.", "The magnetic order is undecided, since the states that were compared may fill their orbitals differently."]}, "run_times": {"this_property": ["HSE06 single point with band energies, 2 runs (9 atoms, 30 k-points, bands at 7 k-points, spin-polarised): 9.1 to 14 min each on 16 vCPUs (Intel Xeon).", "PBEsol+U single point, 2 runs (9 atoms, 16 k-points, spin-polarised): 11 to 66 s each on 4 vCPUs (Intel Xeon).", "PBEsol+U search for the lowest filling of the orbitals (9 atoms, 16 k-points, spin-polarised, light settings): 3.6 min on 4 vCPUs (Intel Xeon).", "Together these used 6.5 vCPU-hours."]}}